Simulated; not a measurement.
{"formula": "Sr2GeS4", "space_group": "P2_1/m", "property": "band gap under pressure", "method": {"name": "r²SCAN+rVV10, from cells of slightly less and more volume with the shape and atoms relaxed, at 0 K", "program": "dft", "known_error": "In our tests of r²SCAN on nine mostly stiff crystals without moments, the gap's dE/d ln V was on average 1.0 eV from the measured one and its dE/dP 7 meV per GPa, though a soft crystal's error per GPa can be many times that."}, "notes": ["The remaining notes are on the crystal's structure and ground state.", "The gap in r²SCAN+rVV10 is typically 20 to 30% too narrow, by our tests."], "caution": "Some of these results are doubtful; see the notes after them.", "structure": {"cell": {"a": 6.69, "b": 6.666, "c": 8.205, "beta": 108.2}, "sites": [["Sr", "2e", 0.2214, 0.25, 0.0534], ["Sr", "2e", 0.267, 0.25, 0.5676], ["Ge", "2e", 0.7745, 0.25, 0.2003], ["S", "2e", 0.5814, 0.25, 0.375], ["S", "2e", 0.5991, 0.25, 0.9236], ["S", "4f", 0.0048, 0.0048, 0.7396]], "relaxed_in": "r²SCAN+rVV10", "starting_structure": "a calculated one from the Materials Project"}, "values": {"gap_slope_with_pressure_meV_per_GPa": null, "gap_slope_with_log_volume_eV": null, "least_direct_gap_slope_with_log_volume_eV": null, "hydrostatic_bulk_modulus_GPa": 40.2}, "ground_state": {"method": "r²SCAN+rVV10", "program": "dft", "energy_above_hull_meV_per_atom": 0, "band_gap_eV": 2.76, "magnetic_order": "none"}, "notes_on_the_results": {"notes": ["With 2% less and more volume (steps of 0.02 in ln V), and the shape and atoms relaxed, the pressure changes by +0.84 and −0.76 GPa, which is a bulk modulus of 40.2 GPa. Each 1% of volume changes a by 0.33%, b by 0.40% and c by 0.26%, and the angles too.", "The r²SCAN+rVV10 gap changes by −22 meV when squeezed and by +14 meV when stretched. Those make no single slope. The squeezed side alone gives a dE/d ln V of 1.10 eV and the stretched side 0.68, and neither counts as a result.", "The least direct gap changes by −13 meV when squeezed and by +4 meV when stretched. Those make no single slope. The squeezed side alone gives a dE/d ln V of 0.63 eV and the stretched side 0.19, and neither counts as a result."]}, "run_times": {"this_property": ["r²SCAN+rVV10 relaxation in a fixed cell, 9 runs (14 atoms, 120 k-points): from 22 s (1 step) to 86 s (6 steps) on 16 vCPUs, summing to 7.8 min.", "r²SCAN+rVV10 single point with band energies, 3 runs (14 atoms): from 9 s (24 k-points, bands at 49 k-points) to 14 s (30 k-points, bands at 50 k-points) on 16 vCPUs (AMD EPYC), summing to 36 s.", "Together these used 2.2 vCPU-hours."]}}